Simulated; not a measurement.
{"what": "The least recoil energy that knocks ZnCl₂ off a surface, as in sputtering and in the ion step of plasma atomic layer etching", "surface": "a rearranged form of amorphous InGaZnO₄ with OH, then modified (added HCl: 8 in the cell, or 6.9 per nm²)", "kick": "It's given to the group ZnCl₂, led by its Zn, along the outward normal. All its atoms get the same velocity, whereas a real collision usually hits one. Of a recoil of the Zn alone, only 48% would be the motion of the group as a whole, so its threshold could be quite different.", "series": "Other records change the material, its ending, the modifier, its coverage, the kicked atoms or the angle.", "method": "Born–Oppenheimer molecular dynamics in plane-wave PAW DFT, with r²SCAN in VASP, a cutoff of 400 eV and no dipole correction. It has Γ alone, Gaussian smearing of 0.08 eV, whose free energy it follows, and the PAW files Cl, Ga_d, H, In_d, O and Zn.", "search": "The kicked atoms are given one common velocity, and the rest start still, at 0 K. Velocity Verlet moves them on VASP's forces, with no thermostat and a time step that keeps each move under about 0.1 Å. As bonds stretch, the electrons are solved again from spin-polarised starts, and a lower state is taken. A trial near the threshold then goes back to about where that state became the lower. The energy that it still gains is added to the outward motion of the kicked atoms and their ligands. A trial ends once the leading atom has turned back, or has come clear, with whatever it carries, by 2.5 Å more than the covalent radii's sum and at least 4 Å, or by 0.8 Å less once it's over the whole slab and pulled by under 0.2 eV/Å. One that does neither in 1.6 ps or 700 steps, or that nears the slab's next image, counts as not leaving. One that is clear counts as leaving if it has energy to spare. That is its kinetic energy along the normal, less the binding that remains and the numerical drift of the total energy, of which a hot molecule, or one with atoms that weren't kicked, is charged only its rise's share. The binding comes from the slab and the fragment calculated apart, each neutral and as it stands. Kicks are tried until one that takes it off and one that doesn't lie within 6%. That assumes that a stronger kick never does less, which can fail where the atom runs into others or can take them with it. Where that seemed likely, a weaker kick was tried too.", "limits": "This is one site and one direction, and counts only the first flight. What leaves is taken to be neutral, and the electrons stay in their lowest state that was found. Their total spin is free to change, which a real flight may be too quick for, and would then cost more. There are no vibrations, which would spread the threshold, and no spin–orbit coupling, which would lower it for a heavy open-shell atom. It isn't the ion energy at which sputtering begins, since an ion passes on only part of its energy, and that has to be turned outwards.", "check_against_measurements": "Three thresholds in r²SCAN were checked against electron-beam damage. A threshold's largest part is the energy to free an atom, which was checked by 24 elements' cohesive energies, without zero-point or spin–orbit terms. In r²SCAN those are a mean of 0.36 eV (6%) off, and the differences between elements 0.51 eV (25%), of which 94% have the right sign. The three thresholds meet the marks that were set beforehand, and those differences miss theirs, of 20%. Neither check has a surface of this sort, so it's unchecked.", "slab": "Ga₁₂In₁₂Zn₁₂Cl₈H₂₂O₅₅, over 116 Å². The slab was cut from a glass that the learned potential PET-MAD-S 1.6 quenched from the melt, and that r²SCAN+rVV10 relaxed to zero stress. Its lower part is held, and carries three split water molecules. That potential placed the water, and annealed the slab, and r²SCAN+rVV10 then chose among several forms. This is one patch of 1.2 nm² of one glass, whose sites differ from each other and from other patches'. All that, and any count in its name, describes the surface as it was first made. A further search with nothing added, on learned potentials and then in DFT, found a rearranged form, which is the start here. Its energy against the first, in eV a cell, is -0.44 in r²SCAN+rVV10, -0.20 in RPBE and -0.43 in rev-vdW-DF2. Back bonds broken: 3 Ga–O, 2 In–O and 1 Zn–O. New ones: 2 In–O, 1 Ga–O and 1 Zn–O. A real surface needn't have this form. The modified layer is the lowest, in r²SCAN+rVV10 in our DFT code, of those that learned potentials proposed after 14,139 trial structures. A plasma leaves a layer that is less ordered, and often thicker. Its lattice is r²SCAN+rVV10's, from our DFT code. Its free atoms were relaxed in r²SCAN in VASP, to a largest force of 0.04 eV/Å.", "threshold_in_r²SCAN": {"eV": 2.77, "between_eV": [2.695, 2.843], "found": "as the middle of those two kicks, to within 2.7%", "the_Zn_leaves_just_above_it_as": "ZnCl₂", "ratio_to_the_frozen_removal_energy": 0.87}, "the_kicked_atoms": {"about": "In r²SCAN, before the kick. Bonds are judged by distance, up to 1.25 times the covalent radii's sum, but none is counted between a compound's cations, and only one for an H on a non-metal. Bader's charges scatter by about 0.1 e between like atoms.", "kicked_mass_Da": 136.3, "depth_of_the_Zn_under_the_highest_atom_Å": 2.13, "bonds_to_the_rest_Å": {"Zn–Cl": [2.35, 2.4]}, "bonds_within_the_group_Å": {"Zn–Cl": [2.17, 2.26]}, "Bader_charges_e": {"the_kicked_Zn": 1.15, "the_whole_group": -0.15, "mean_of_the_atoms_that_hold_it": {"Cl": -0.64}}, "the_slab's_gap_on_these_k_points_eV": 2.14}, "frozen_removal_energy": {"about": "The energy to take the kicked atoms far away with every atom frozen, theirs and the slab's, as single points on the r²SCAN structure. The slab and the free atoms are each neutral, and each the lowest that a few starting spins led to. The other methods start from r²SCAN's electronic states, and only rVV10 has long-range dispersion. Nothing relaxes, so it's more than a desorption energy.", "eV": {"r²SCAN": 3.17, "r²SCAN+rVV10": 3.46, "PBEsol": 3.12, "RPBE": 2.05, "HSE06": 2.83}, "the_methods": "agree that it costs energy", "spread_eV": 1.41, "spread_%_of_r²SCAN's": 44.6, "moments_in_r²SCAN_μB": {"free ZnCl₂": 0, "the slab that is left": 0.0}}, "trials_in_r²SCAN": [{"kick_eV": 2.291, "outcome": "ZnCl₂ comes clear, but would fall back", "after_fs": 960, "steps_calculated": 640, "highest_rise_of_the_group's_centre_Å": 3.34, "binding_that_remains_eV": 0.1, "spare_eV": -0.54, "drift_of_the_total_energy_%_of_the_kick": 20.3}, {"kick_eV": 2.695, "outcome": "ZnCl₂(OH₂) comes clear, but would fall back", "after_fs": 586, "steps_calculated": 391, "highest_rise_of_the_group's_centre_Å": 4.33, "binding_that_remains_eV": 0.13, "spare_eV": -0.05, "drift_of_the_total_energy_%_of_the_kick": 11.8}, {"kick_eV": 2.843, "outcome": "ZnCl₂ leaves", "after_fs": 348, "steps_calculated": 232, "highest_rise_of_the_group's_centre_Å": 3.54, "binding_that_remains_eV": 0.04, "spare_eV": 0.15, "drift_of_the_total_energy_%_of_the_kick": 5.3}, {"kick_eV": 4.738, "outcome": "ZnCl₂ leaves", "after_fs": 222, "steps_calculated": 148, "highest_rise_of_the_group's_centre_Å": 4.32, "kinetic_energy_along_the_normal_eV": 2.14, "binding_that_remains_eV": 0.0, "spare_eV": 2.01, "drift_of_the_total_energy_%_of_the_kick": 2.8}], "the_slowest_flight_that_left": {"about": "In r²SCAN, after the kick of 2.843 eV. The rise, the kinetic energy and the pull are along the normal, for the centre of mass of the kicked atoms with any ligands that hung on them, less any that have broken away. Their moment is that within the PAW spheres, which hold only part of it.", "columns": ["fs", "rise_Å", "kinetic_energy_eV", "the_cell's_potential_energy_eV", "pull_back_eV_per_Å", "moment_μB"], "rows": [[26.8, 0.52, 2.41, 0.39, 1.37, 0.0], [55.3, 1.01, 1.68, 1.04, 1.47, 0.0], [92.8, 1.51, 1.0, 1.58, 1.08, 0.0], [140.8, 2.01, 0.58, 1.89, 0.63, 0.0], [202.3, 2.51, 0.4, 1.81, 0.19, 0.0], [271.3, 3.01, 0.35, 1.93, 0.06, 0.0], [343.3, 3.51, 1.78, 0.0, 0.0]], "hardest_pull_eV_per_Å": 1.6, "at_a_rise_of_Å": 0.96, "as_ZnCl₂_comes_clear": {"angle_from_the_normal_deg": 14, "kinetic_energy_of_its_sideways_motion_eV": 0.02, "kinetic_energy_of_its_rotation_and_vibration_eV": 0.3, "kinetic_energy_of_the_slab_eV": 0.57, "largest_move_of_an_atom_of_the_slab_Å": 1.2}}, "tests_of_the_method": {"The frozen removal energy in r²SCAN on a shifted 2×2 mesh": {"eV": 3.17, "difference_eV": 0.0, "difference_%": -0.1}}, "structure": {"about": "In Å, with atoms counted from 0.", "cell": [[10.829, 0.0, 0.0], [0.318, 10.751, 0.0], [0.0, 0.0, 29.7]], "symbols": ["O", "O", "Zn", "Zn", "O", "In", "In", "O", "O", "O", "Zn", "O", "O", "In", "Ga", "Ga", "O", "O", "O", "O", "O", "Zn", "O", "In", "In", "O", "O", "O", "O", "In", "O", "In", "Zn", "O", "Ga", "Zn", "In", "O", "Zn", "O", "O", "H", "H", "O", "H", "H", "O", "H", "H", "In", "O", "O", "O", "O", "Ga", "O", "O", "Zn", "O", "O", "Ga", "O", "O", "O", "Ga", "Ga", "In", "Zn", "Zn", "In", "In", "Ga", "O", "O", "O", "Ga", "O", "O", "Zn", "Zn", "O", "O", "O", "O", "Ga", "Ga", "Ga", "O", "O", "O", "O", "O", "O", "O", "O", "O", "O", "H", "H", "H", "Cl", "H", "Cl", "H", "H", "H", "H", "Cl", "H", "Cl", "H", "H", "Cl", "Cl", "H", "H", "H", "Cl", "Cl", "H", "H"], "positions": [[8.868, 9.608, 3.05], [4.489, 2.702, 5.114], [3.717, 7.121, 3.902], [6.086, 3.032, 4.03], [6.423, 4.947, 3.963], [3.377, 4.463, 5.578], [2.622, 1.39, 5.402], [1.716, 3.176, 5.243], [3.888, 10.652, 4.162], [0.259, 7.92, 5.051], [0.766, 6.134, 4.088], [2.601, 5.678, 4.016], [10.501, 5.272, 5.447], [7.698, 0.346, 4.124], [4.83, 9.322, 5.173], [9.493, 8.29, 4.071], [5.386, 7.717, 4.442], [3.435, 8.628, 6.243], [8.09, 4.944, 6.619], [6.345, 10.305, 5.376], [8.415, 7.617, 5.45], [1.709, 9.127, 5.236], [9.246, 10.39, 5.787], [6.727, 6.307, 5.645], [10.23, 7.105, 6.838], [7.258, 2.042, 5.269], [2.184, 5.177, 7.183], [3.678, 0.929, 7.12], [9.913, 2.411, 6.734], [0.573, 3.853, 6.89], [4.987, 5.459, 6.582], [7.68, 9.351, 6.783], [4.381, 7.154, 7.381], [0.994, 0.127, 5.881], [10.218, 0.599, 6.681], [8.079, 2.971, 6.749], [5.629, 1.426, 6.6], [6.286, 7.765, 7.385], [2.419, 8.978, 7.968], [6.467, 2.804, 7.964], [10.09, 6.826, 2.95], [9.985, 6.903, 2.0], [9.552, 5.044, 5.396], [6.706, 1.677, 2.732], [6.159, 1.301, 2.038], [6.772, 5.285, 3.134], [2.513, 8.651, 3.381], [1.832, 8.44, 2.737], [3.297, 10.146, 3.561], [2.244, 5.266, 9.28], [0.569, 8.505, 7.816], [3.231, 7.309, 8.913], [10.42, 5.424, 8.213], [7.102, 5.716, 9.178], [10.25, 9.308, 9.032], [8.778, 8.285, 8.39], [6.571, 0.104, 8.048], [5.749, 4.622, 8.216], [2.441, 10.335, 9.327], [1.479, 2.348, 8.282], [2.823, 1.154, 8.709], [9.885, 0.329, 8.531], [4.088, 1.596, 10.044], [8.82, 3.016, 9.371], [8.761, 4.903, 8.829], [7.16, 7.566, 9.215], [7.271, 1.517, 9.444], [3.317, 7.632, 13.342], [9.27, 0.73, 12.19], [1.651, 2.565, 12.343], [10.706, 2.121, 9.579], [4.645, 3.294, 10.688], [7.831, 7.868, 11.166], [0.247, 1.173, 11.404], [10.034, 6.606, 12.715], [7.917, 3.865, 11.498], [7.993, 0.115, 10.809], [1.038, 3.826, 10.557], [13.978, 4.2, 15.624], [1.803, 10.186, 11.196], [6.442, 2.957, 10.869], [6.101, 9.098, 9.762], [9.128, 5.115, 10.801], [10.975, 8.937, 10.673], [8.172, 6.839, 12.651], [7.097, 9.563, 11.311], [0.012, 5.21, 11.523], [7.284, 5.189, 12.668], [15.508, -3.96, 16.846], [3.569, 3.582, 12.162], [1.274, 6.39, 10.809], [8.744, 2.591, 12.573], [12.915, 8.968, 12.72], [0.161, 4.013, 13.029], [2.838, 0.785, 12.001], [4.168, 4.44, 9.375], [4.347, 8.335, 14.879], [4.019, -4.536, 17.285], [3.704, 7.503, 9.756], [4.069, 3.745, 12.997], [4.615, 6.915, 11.688], [9.492, 3.038, 13.027], [9.613, -0.867, 13.654], [15.718, -2.049, 14.613], [10.492, 6.969, 13.487], [0.411, 4.458, 13.856], [6.195, 9.807, 9.047], [13.796, 4.539, 17.756], [4.531, 7.719, 15.662], [16.037, 4.051, 14.707], [3.709, 1.119, 10.896], [1.377, 9.17, 13.352], [7.558, 7.555, 14.605], [5.684, -0.399, 12.991], [3.309, 0.426, 12.768], [0.998, 7.331, 10.738], [-0.443, 8.86, 11.445], [12.884, 6.024, 14.512], [12.834, 2.301, 14.846], [16.185, -4.563, 16.508], [6.616, 5.031, 13.365]], "held_atoms": [0, 1, 2, 3, 4, 5, 6, 7, 8, 9, 10, 11, 12, 13, 14, 15, 16, 17, 18, 19, 20, 21, 22, 23, 24, 25, 26, 27, 28, 29, 30, 31, 32, 33, 34, 35, 36, 37, 38, 39, 40, 41, 42, 43, 44, 45, 46, 47, 48], "kicked_atoms": [78, 107, 109], "direction_of_the_kick": [0, 0, 1], "moves_of_over_0.2_Å_by_the_end_of_the_trial_at_2.843_eV": {"Zn 67": [-0.3, 0.18, 0.32], "In 69": [0.09, -0.14, 0.15], "Zn 78": [0.08, -0.23, 3.96], "O 88": [-0.63, 0.42, 0.44], "O 92": [-0.06, 0.22, 0.06], "O 93": [0.23, 0.01, 0.09], "O 94": [0.17, -0.03, -0.16], "O 96": [-0.1, 0.27, 0.15], "H 97": [-0.63, 0.32, -0.23], "H 99": [-0.36, 0.67, -0.41], "Cl 100": [-0.18, -0.28, 0.61], "Cl 102": [-0.2, -0.03, -0.02], "H 105": [0.2, 0.04, 0.09], "Cl 107": [-1.79, -0.6, 1.93], "H 108": [-0.22, 0.39, 0.22], "Cl 109": [0.04, -0.1, 4.38], "H 111": [0.01, 0.38, 0.07], "H 114": [0.12, -0.09, -0.16], "Cl 117": [-0.55, 0.58, 0.33], "Cl 118": [-0.3, -0.92, -0.14], "H 119": [-0.49, 0.53, 0.96], "H 120": [-0.36, 0.39, -0.59]}}, "run_times": ["r²SCAN relaxation in VASP (121 atoms): 1,364 s on 32 vCPUs (Intel Xeon).", "single point in VASP (r²SCAN), 8 runs (115 to 121 atoms): 181 to 689 s each on 32 vCPUs (AMD EPYC, Intel Xeon).", "single points of a free atom or molecule in VASP, in several spin states (r²SCAN), 5 runs (3 to 6 atoms): 55 to 121 s each on 16 vCPUs (AMD EPYC, Intel Xeon).", "a leg of a r²SCAN trajectory in VASP, 16 runs (121 atoms): 2,500 to 5,038 s each on 32 vCPUs (AMD EPYC, Intel Xeon).", "single points in VASP (r²SCAN, r²SCAN+rVV10, PBEsol, RPBE), 2 runs (118 to 121 atoms): 240 to 270 s each on 32 vCPUs (Intel Xeon).", "single points of a free atom or molecule in VASP, in several spin states (r²SCAN, r²SCAN+rVV10, PBEsol, RPBE) (3 atoms): 81 s on 16 vCPUs (AMD EPYC).", "r²SCAN single point in VASP, with Bader's charges by critic2 (121 atoms): 226 s on 32 vCPUs (AMD EPYC).", "single points in VASP (r²SCAN, HSE06), 2 runs (118 to 121 atoms): 805 to 1,078 s each on 32 vCPUs (AMD EPYC).", "single points of a free atom or molecule in VASP, in several spin states (r²SCAN, HSE06) (3 atoms): 85 s on 16 vCPUs (AMD EPYC)."]}